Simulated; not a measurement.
{"material": "amorphous SiO₂/largely crystalline HfO₂ with an oxide layer of 50% Nb and 50% Sc", "family": "dipole layers between amorphous silica and largely crystalline hafnia", "design": {"dopant": "Sc", "codopant": "Nb", "share": 50}, "added_cations_1e14_per_cm2": {"Nb": 3.63, "Sc": 3.63}, "method": "Learned potentials made this structure. NEP89 quenched the two films, and PET-MAD relaxed them, and then, with every mass set to 25 u, melted the middle of the stack at 5000 K, held it at 3200 K for 4.5 ps, cooled it to 1400 K in 9 ps and then to 100 K, and relaxed it. r²SCAN at 500 eV (PAW, Γ point, dipole correction) then relaxed it for up to 12 steps, towards 0.12 eV/Å. Atoms tagged 0 stayed where the potentials put them, and those tagged 2 moved as one body. The undoped stacks' and crystalline oxides' values were calculated beforehand in the DFT code, with the same PAW files. A threshold shift is the vacuum step of a blank, which is the same stack with a layer of HfO₂, less this stack's.", "check_against_measurements": "This method missed its check: for six elements, differences between mean shifts were 0.32 V off, where 0.25 was allowed and predicting no change gives 0.44. That supports a large change's direction, and not its size. The other quantities are unchecked. No measured shift was compared for Nb. Measured with Sc alone, in other stacks: −0.05 V for a whole film of its oxide, with fixed charge taken out (Adachi et al., ECS Transactions 11(4), 157, 2007).", "limits": "There is no silicon channel, gate metal or fixed charge, and the layer was put at the interface by hand. The potentials have no explicit long-range electrostatics. PET-MAD's energies favour large dipoles more than r²SCAN's do, so it probably exaggerates differences between layers. The slab's free faces can set its gap. The melt's height is fixed by an assumed volume for each oxide, which the added thickness mostly repeats.", "note": "This is one small glass. Its step scatters from glass to glass by 0.6 to 1.2 V, depending on the layer, so only the mean of many is a prediction. A state's shares are as the DFT code divides it among the atoms, and another division would give other shares.", "zero_of_the_shifts": "The blank only adds HfO₂ to HfO₂, which should shift nothing, yet its vacuum step lies 0.26 ± 0.05 V from that of the stack with no layer, for an unknown cause. So the zero of these shifts is unsure by about that much, and those from the blank were mostly more negative than the measured ones. This layer's mean shift is negative from the blank and positive from the stack with no layer, so the calculation doesn't show which way it moves a threshold.", "threshold_shift_of_all_cells_V": {"mean": -0.1, "standard_error": 0.065, "cells": 128, "mean_from_the_stack_with_no_layer": 0.164}, "r2SCAN": {"vacuum_step_hafnia_less_silica_eV": -3.385, "slab_gap_eV": 1.707, "highest_filled_state_shares": {"Si": 0.05, "O": 0.95, "Hf": 0.0, "Sc": 0.0, "Nb": 0.0}, "lowest_empty_state_shares": {"Si": 0.01, "O": 0.32, "Hf": 0.05, "Sc": 0.04, "Nb": 0.58}, "threshold_shift_V": 2.423, "largest_force_left_eV_per_angstrom": 0.112, "dopants": {"Nb": {"effective_coordination_number": 4.83, "oxygen_bond_angstrom": 1.936, "share_of_its_oxygens_on_Si": 0.26, "share_of_its_oxygens_on_Hf": 0.58}, "Sc": {"effective_coordination_number": 5.78, "oxygen_bond_angstrom": 2.144, "share_of_its_oxygens_on_Si": 0.35, "share_of_its_oxygens_on_Hf": 0.55}}, "Si_O_Si_bridges": 45, "oxygens_on_one_Si": 8, "O_O_bonds": 0}, "structure_from_the_learned_potentials": {"cell_angstrom": [10.5, 10.5, 29.0], "elements": "Si O Si O O Si Si O Si O O O O Si O Si O O O O Si O Si O O Si Si Si O O O O Si O O Si O O O Si O O O Si O Si O O O O O O O Si Si O O O O O O O Si Si Si O Si O O Si O O Hf Hf Hf Hf Hf O O O Hf Hf O Hf Hf O O O O O O Hf O O O O O O Hf Hf O Hf O O O O O O Hf O O O Hf O Hf O Hf Hf O O O O O Hf O Hf O O O O O Hf Hf O Hf Hf O O O O O O O O O O O O Sc O Nb O O Sc Sc O O O O Nb Sc O O Nb O O Nb O", "tags": "111100101001000000000101111000010101001010100010101100110001111111110011222122222111221121121212111112121112121222121121221212121221122121112122111111111111111111111111", "positions_angstrom": [[7.784, 5.093, 8.741], [4.975, 1.418, 12.39], [0.856, 1.25, 12.082], [0.198, 0.549, 10.795], [0.617, 8.298, 5.619], [5.634, 7.336, 8.3], [5.335, 6.261, 13.382], [6.863, 6.361, 8.749], [9.519, 9.945, 10.585], [8.092, 10.269, 7.695], [0.619, 5.64, 5.755], [4.864, 7.919, 9.586], [3.835, 1.949, 5.129], [0.667, 4.243, 6.585], [4.625, 6.351, 7.474], [8.202, 0.136, 6.101], [4.425, 3.103, 7.37], [7.179, 9.641, 5.289], [0.771, 4.534, 8.183], [8.822, 2.155, 8.329], [4.677, 1.736, 8.208], [3.658, 6.328, 13.81], [8.435, 2.931, 6.962], [2.331, 8.916, 9.406], [6.064, 5.368, 12.217], [3.519, 7.964, 13.17], [3.908, 1.141, 11.169], [1.352, 7.004, 6.215], [7.817, 1.752, 5.978], [5.42, 7.312, 5.127], [9.778, 3.491, 6.262], [0.764, 6.879, 10.026], [3.579, 0.453, 5.772], [7.004, 2.88, 12.039], [2.006, 3.444, 6.152], [3.621, 8.674, 10.299], [9.753, 10.49, 5.62], [1.272, 7.04, 7.848], [3.142, 7.875, 11.612], [5.799, 8.831, 5.694], [4.159, 10.102, 10.816], [2.869, 7.014, 5.666], [2.431, 1.493, 11.811], [7.788, 0.97, 8.744], [6.238, 1.427, 8.532], [0.658, 9.84, 6.117], [7.534, 4.382, 10.168], [2.009, 0.063, 5.562], [9.239, 5.72, 8.743], [0.725, 9.852, 7.726], [8.169, 0.296, 10.193], [9.417, 9.114, 12.049], [3.978, 0.544, 7.35], [3.627, 3.347, 5.974], [10.315, 4.207, 12.237], [9.947, 8.85, 9.53], [5.976, 8.555, 7.286], [4.214, 4.76, 5.376], [7.401, 4.099, 7.486], [3.678, 9.476, 13.928], [0.776, 4.907, 13.302], [4.063, 1.93, 9.743], [7.296, 4.407, 11.734], [0.216, 5.501, 9.395], [6.335, 1.914, 13.125], [5.269, 7.831, 13.041], [0.896, 8.344, 8.873], [8.707, 4.77, 12.598], [4.566, 9.791, 5.211], [4.319, 6.324, 5.871], [10.452, 2.573, 12.498], [0.08, 4.471, 10.691], [6.895, 4.416, 22.341], [9.482, 2.662, 23.44], [4.232, 9.665, 23.432], [2.896, 4.425, 18.334], [9.484, 9.662, 23.437], [8.335, 0.916, 23.865], [5.486, 6.163, 21.856], [2.764, 6.164, 22.052], [1.648, 4.415, 22.343], [5.27, 6.273, 19.724], [6.734, 4.322, 20.073], [0.019, 2.746, 19.723], [9.481, 6.161, 23.439], [5.526, 4.418, 23.816], [9.434, 6.397, 18.326], [10.103, 5.201, 15.852], [0.276, 7.917, 23.806], [1.839, 6.192, 18.57], [6.811, 2.364, 18.061], [1.648, 7.916, 22.336], [9.746, 9.487, 15.175], [8.334, 4.415, 23.867], [4.105, 8.009, 19.396], [0.275, 4.411, 23.813], [8.318, 1.085, 16.418], [1.448, 1.013, 20.113], [2.784, 7.755, 17.742], [2.734, 1.069, 18.373], [4.228, 0.728, 19.624], [6.897, 7.91, 22.337], [7.928, 7.111, 16.091], [2.761, 2.667, 22.056], [6.715, 0.892, 20.177], [1.21, 7.553, 16.415], [6.533, 7.886, 20.332], [0.237, 2.657, 21.857], [5.435, 2.623, 19.629], [8.016, 6.161, 22.046], [4.172, 5.996, 17.666], [5.483, 2.673, 21.856], [6.899, 0.915, 22.338], [2.761, 9.666, 22.044], [0.312, 9.771, 19.652], [5.524, 0.917, 23.804], [7.913, 0.538, 18.322], [5.468, 9.54, 19.774], [8.335, 7.908, 23.865], [1.479, 4.3, 20.128], [8.011, 2.667, 22.051], [3.085, 7.919, 23.863], [7.217, 4.438, 16.598], [4.232, 2.667, 23.442], [0.881, 7.933, 20.246], [1.646, 0.915, 22.338], [1.938, 9.588, 18.414], [3.085, 0.914, 23.863], [9.487, 9.313, 18.128], [0.234, 9.666, 21.852], [5.526, 7.916, 23.808], [9.66, 7.872, 16.663], [8.056, 4.776, 18.531], [3.084, 4.418, 23.873], [4.234, 6.166, 23.442], [0.261, 6.039, 19.794], [5.484, 9.661, 21.849], [4.444, 8.331, 16.481], [9.468, 0.97, 19.593], [6.681, 6.275, 18.346], [0.241, 6.16, 21.859], [1.426, 2.707, 18.112], [0.275, 0.91, 23.811], [8.008, 9.662, 22.055], [6.188, 5.862, 14.692], [9.527, 3.33, 17.879], [1.744, 7.944, 13.668], [0.53, 0.251, 13.355], [5.95, 6.668, 16.54], [2.021, 4.495, 16.325], [0.359, 3.527, 16.433], [6.554, 9.653, 18.15], [8.594, 3.152, 14.98], [9.363, 1.086, 14.542], [1.342, 6.073, 14.725], [4.24, 4.47, 19.865], [9.409, 4.441, 20.09], [4.026, 2.697, 18.083], [5.743, 0.679, 15.796], [7.069, 2.568, 15.94], [8.347, 5.408, 14.858], [3.034, 0.411, 16.475], [9.837, 7.092, 14.261], [10.477, 8.727, 13.569], [5.91, 2.851, 14.454], [7.522, 0.962, 13.684], [4.368, 10.046, 15.578], [0.474, 2.074, 15.412]]}, "structure_after_r2SCAN": {"cell_angstrom": [10.5, 10.5, 29.0], "elements": "Si O Si O O Si Si O Si O O O O Si O Si O O O O Si O Si O O Si Si Si O O O O Si O O Si O O O Si O O O Si O Si O O O O O O O Si Si O O O O O O O Si Si Si O Si O O Si O O Hf Hf Hf Hf Hf O O O Hf Hf O Hf Hf O O O O O O Hf O O O O O O Hf Hf O Hf O O O O O O Hf O O O Hf O Hf O Hf Hf O O O O O Hf O Hf O O O O O Hf Hf O Hf Hf O O O O O O O O O O O O Sc O Nb O O Sc Sc O O O O Nb Sc O O Nb O O Nb O", "tags": "111100101001000000000101111000010101001010100010101100110001111111110011222122222111221121121212111112121112121222121121221212121221122121112122111111111111111111111111", "positions_angstrom": [[7.792, 5.106, 8.704], [4.894, 1.332, 12.452], [0.837, 1.111, 11.939], [0.226, 0.391, 10.65], [0.617, 8.298, 5.619], [5.634, 7.336, 8.3], [5.256, 6.093, 13.338], [6.863, 6.361, 8.749], [9.476, 9.857, 10.47], [8.092, 10.269, 7.695], [0.619, 5.64, 5.755], [4.876, 7.942, 9.57], [3.835, 1.949, 5.129], [0.667, 4.243, 6.585], [4.625, 6.351, 7.474], [8.202, 0.136, 6.101], [4.425, 3.103, 7.37], [7.179, 9.641, 5.289], [0.771, 4.534, 8.183], [8.822, 2.155, 8.329], [4.677, 1.736, 8.208], [3.582, 6.148, 13.702], [8.435, 2.931, 6.962], [2.284, 8.92, 9.431], [5.971, 5.23, 12.148], [3.47, 7.822, 13.074], [3.877, 1.088, 11.156], [1.352, 7.004, 6.215], [7.817, 1.752, 5.978], [5.42, 7.312, 5.127], [9.778, 3.491, 6.262], [0.761, 6.848, 10.055], [3.579, 0.453, 5.772], [6.871, 2.74, 11.812], [2.006, 3.444, 6.152], [3.598, 8.629, 10.265], [9.753, 10.49, 5.62], [1.272, 7.04, 7.848], [3.191, 7.695, 11.509], [5.799, 8.831, 5.694], [4.103, 10.038, 10.868], [2.869, 7.014, 5.666], [2.39, 1.477, 11.746], [7.788, 0.97, 8.744], [6.238, 1.427, 8.532], [0.658, 9.84, 6.117], [7.531, 4.353, 10.103], [2.009, 0.063, 5.562], [9.245, 5.724, 8.742], [0.725, 9.852, 7.726], [8.153, 0.274, 10.185], [9.338, 9.051, 11.942], [3.978, 0.544, 7.35], [3.627, 3.347, 5.974], [10.202, 4.01, 12.187], [9.858, 8.747, 9.417], [5.976, 8.555, 7.286], [4.214, 4.76, 5.376], [7.401, 4.099, 7.486], [3.59, 9.387, 13.726], [0.6, 4.581, 13.388], [4.077, 1.888, 9.756], [7.202, 4.287, 11.632], [0.216, 5.488, 9.401], [6.293, 1.896, 13.038], [5.226, 7.691, 13.1], [0.874, 8.352, 8.821], [8.595, 4.558, 12.554], [4.566, 9.791, 5.211], [4.319, 6.324, 5.871], [10.329, 2.36, 12.371], [0.049, 4.425, 10.698], [6.886, 4.256, 22.089], [9.473, 2.503, 23.188], [4.223, 9.505, 23.181], [2.872, 4.297, 18.038], [9.476, 9.502, 23.185], [8.326, 0.756, 23.613], [5.477, 6.004, 21.605], [2.755, 6.005, 21.8], [1.639, 4.256, 22.092], [5.238, 6.136, 19.465], [6.758, 4.123, 19.805], [0.02, 2.602, 19.472], [9.472, 6.002, 23.187], [5.517, 4.259, 23.564], [9.39, 6.338, 18.193], [10.01, 5.257, 15.85], [0.267, 7.758, 23.554], [1.847, 6.057, 18.353], [6.753, 2.081, 17.763], [1.64, 7.756, 22.084], [9.775, 9.318, 14.996], [8.325, 4.256, 23.616], [4.091, 7.873, 19.182], [0.266, 4.251, 23.562], [8.397, 0.873, 16.221], [1.454, 0.877, 19.873], [2.775, 7.636, 17.51], [2.711, 0.968, 18.114], [4.235, 0.579, 19.331], [6.888, 7.751, 22.086], [7.888, 7.023, 15.891], [2.752, 2.508, 21.804], [6.724, 0.707, 19.931], [1.23, 7.421, 16.21], [6.53, 7.731, 20.085], [0.228, 2.498, 21.606], [5.438, 2.46, 19.339], [8.007, 6.002, 21.794], [4.138, 5.914, 17.395], [5.474, 2.514, 21.605], [6.89, 0.756, 22.086], [2.752, 9.506, 21.793], [0.329, 9.626, 19.395], [5.516, 0.757, 23.553], [7.941, 0.311, 18.091], [5.463, 9.391, 19.52], [8.326, 7.749, 23.613], [1.488, 4.146, 19.892], [8.002, 2.507, 21.799], [3.076, 7.759, 23.611], [7.313, 4.196, 16.423], [4.223, 2.507, 23.19], [0.919, 7.793, 20.003], [1.637, 0.755, 22.086], [1.942, 9.475, 18.162], [3.076, 0.754, 23.612], [9.495, 9.142, 17.913], [0.225, 9.507, 21.6], [5.517, 7.756, 23.557], [9.661, 7.656, 16.442], [8.083, 4.689, 18.298], [3.076, 4.259, 23.621], [4.225, 6.006, 23.19], [0.277, 5.898, 19.561], [5.475, 9.501, 21.598], [4.404, 8.313, 16.281], [9.482, 0.819, 19.351], [6.635, 6.112, 18.089], [0.232, 6.001, 21.607], [1.404, 2.59, 17.856], [0.266, 0.751, 23.56], [7.999, 9.503, 21.804], [6.121, 5.694, 14.638], [9.516, 3.176, 17.674], [1.732, 7.791, 13.529], [0.574, 0.081, 13.197], [5.916, 6.729, 16.332], [1.914, 4.386, 16.086], [0.232, 3.389, 16.147], [6.557, 9.438, 17.895], [8.886, 3.044, 14.944], [9.505, 0.959, 14.394], [1.33, 5.932, 14.582], [4.247, 4.335, 19.575], [9.426, 4.306, 19.86], [4.011, 2.571, 17.835], [5.731, 0.628, 15.555], [7.153, 2.35, 15.734], [8.336, 5.257, 14.727], [3.016, 0.355, 16.219], [9.817, 6.937, 14.056], [10.455, 8.575, 13.382], [6.002, 2.922, 14.319], [7.528, 1.069, 13.712], [4.338, 9.998, 15.32], [0.583, 1.825, 15.331]]}, "run_times": ["melt and quench of 2 cells with the learned potential PET-MAD, 64 runs (168 atoms): 2,104 to 5,550 s each on 4 vCPUs (AMD EPYC, Intel Xeon).", "r²SCAN relaxation, 128 runs (168 atoms): 101 to 1,248 s each on 16 vCPUs (AMD EPYC, Intel Xeon).", "HSE06 single point, 4 runs (168 atoms): 422 to 907 s each on 16 vCPUs (AMD EPYC, Intel Xeon)."]}